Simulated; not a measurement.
{"property": "capture of carriers at a defect's level", "host": "bixbyite In₂O₃", "formula": "In2O3", "space_group": "Ia-3", "defect": "Ag on a site of In", "symbol": "Ag_In", "level": "(+1/0)", "lies_on": "site 2 of In's 2 kinds (6 O at a mean 2.19 Å in the crystal)", "method": "Every value is calculated by DFT, and not measured, in our plane-wave PAW DFT code. Each is under its method's name: the screened hybrid HSE06; DD-r²SCAN, which is r²SCAN with a share of 1/ε∞ = 0.232 of unscreened exact exchange; the middle-range hybrid HISS; or plain r²SCAN, whose gap is too narrow. The cell has 160 sites, on r²SCAN's lattice, with one mean-value k-point and smooth cutoffs centred on 510 eV (HSE06 and HISS) and 540 eV (DD-r²SCAN and r²SCAN). Each charge's start came from a search of many sites, shapes and spins in r²SCAN and HSE06. HSE06 relaxed those starts. To find two states that a downhill path joins, one charge's structure is then given the other charge and relaxed. Each method relaxed both states at those spins, and followed each along the line through the minima, with closed shells kept unpolarised. Lower electronic states were searched for at both minima's structures, and not at the other points. The points take a looser SCF tolerance than the default, which moved a test's energy by under 0.2 meV. Where the carrier leaves its orbital on the defect, the difference of the two curves is extended as a straight line. Levels have Kumagai and Oba's correction (Phys. Rev. B 89, 195205), and count from that method's own band edges. The ions beyond the cell are added, as a second vibration that a point charge displaces, to the relaxation energies, Huang–Rhys factors, light, barriers and cross-sections. Cross-sections follow Alkauskas, Yan and Van de Walle (Phys. Rev. B 90, 075202), on each method's anharmonic curves. All take HSE06's electron–phonon coupling with the bands within 26 meV of the edge, uncorrected for the cell's charge, and a point charge's Sommerfeld factor at HSE06's harmonic mean mass. That analysis is by our own code. There is no spin–orbit coupling, dispersion term, vibrational entropy or narrowing of the gap by vibrations.", "lab_check": {"result": "This kind missed most of the marks that were set before it was compared with measurements. Only its levels passed. The figures are HSE06's, mostly for Si, Ge and GaN, and no gate oxide or silicon nitride was checked.", "levels": "Passed in HSE06 and DD-r²SCAN, and missed in the other two. 55 of 57 were found, and missed by 0.13 eV on average (10% of the gap), and by up to 0.67. DD-r²SCAN's missed by 0.13, HISS's by 0.18 and r²SCAN's by 0.28. Differences within a host missed by 0.14 eV, which is 90% of their mean size, though those over 0.2 eV had the right sign in 93% of pairs. The only three in oxides (Ga₂O₃ and ZnO) were all about 0.4 eV too shallow (34 to 71% of their depth). HSE06's gaps of GaN and AlN are 8% too narrow, and the other hybrids' 5 to 16% too wide. Oxides' gaps may be further off.", "relaxation_energies": "Missed. 20 were too large by 0.17 eV on average (53% of the measured mean), as an offset and not a factor, and the other hybrids' were larger still. In GaN about 0.07 eV of that comes from how the measured ones are defined. Changes within a host were good to 28%, and those over 0.1 eV had the right sign in 96% of pairs. Ten phonon energies were 37% too low, largely as they leave out the ions beyond the cell.", "light": "Missed. All 16 energies were too low, by 0.45 eV on average (17%; DD-r²SCAN's missed by 12% and HISS's by 11%) and by up to 1.3 in ZnO, though changes over 0.2 eV within a host all had the right sign. Ten widths in GaN were within 11% on average, but their order was unreliable.", "cross_sections": "Missed badly. 30 of 44 got a value. The 16 that release under three times their relaxation energy were off by a median factor of 10, and by up to 10⁵. The other 14 were off by a median factor of about 6,000, and by up to 10¹⁰ or more, nearly all too low, as were all 7 at attractive centres.", "barriers": "Missed. The cross-sections' own had a value for only 11, which missed by 0.02 eV on average, or as much as their size. Of the 16 classical barriers on the curves, 8 were under 0.1 eV, and the rest were 0.12 to 2.3 eV. So a high barrier or a small cross-section here doesn't show that the real capture is slow."}, "known_error": "A random sample, of 69 levels of 25 defects, was repeated in HSE06 in a cell about twice as large, at one k-point. In gaps over 2 eV the levels moved by 0.3% of the gap on average, the relaxation energies by 1.5% of their mean and the barriers by 5% of theirs. In narrower gaps those were 1.3%, 7% and 27%, the last mostly in a few cases. Cross-sections typically moved under twofold, but at worst by over 10⁵ (in Ge). By the later, fuller set of those repeats, about one in nine distances between the minima, and one in seven Huang–Rhys factors, moved by 10% or more. Searching 26 crossings in all coordinates changed their barriers by about 20% of their mean, and lowered 5 by over 0.1 eV. In a small cell, VASP's HSE06 repeated 172 sums of the two relaxation energies to 0.3% of their mean in the wider gaps, and to 0.5% in the narrower. In one more it ended in another electronic state, and was 55% higher. A barrier that rests on an extended curve is rough. Searching 47 defects again, with three times the random moves, found a state that was over 0.1 eV lower at 5 of their 154 stable charges (3%), all in oxides.", "definitions": "Q is the mass-weighted distance along the straight line from the higher charge's minimum (x = 0) to the lower's (x = 1). A charge's relaxation energy is its energy at the other's structure above its own minimum. Its phonon energy is from the cell's curvature along Q about that minimum, and its Huang–Rhys factor counts the phonons in its relaxation. A barrier on the curves is the least classical energy at which the two states meet, with the carrier at its band's edge. Tunnelling or a crossing off the line can make a real activation energy far lower, and a repulsive centre's field adds to it. Marcus's is (released − λ)²/4λ, for the mean relaxation energy λ, where the two are within twofold. A capture is inverted if it releases more than the final charge's relaxation energy. Light's energies are vertical ones, between the level and that band's edge. They're given where they lie in the gap and both charges keep the carrier on the defect, and don't show that it glows. A width is at half height, for a Gaussian. It takes one vibration along the line for all those in the cell, and so is narrower than they would give wherever soft and stiff ones both take part. A cross-section is for direct capture by many phonons alone, into one final structure, and is the coefficient over √(3kT/m), with the density-of-states mass. It leaves out capture through excited or hydrogen-like states, other vibrations, Auger capture and light, so a real one can be far larger. The carrier is taken to be in its band, though many oxides trap holes by themselves. A host's atom between the sites, with an empty site beside it, has sometimes just swung aside by about 1 Å, with its bonds whole. A small v is a vacancy.", "notes_with_values_in_HSE06_unless_they_name_another_method": ["In this host HSE06 traps a hole with no defect, about 0.12 eV from its band's edge. So a defect binds one only by as much as its level is deeper than that.", "Some of these results are doubtful; see the notes after them."], "band_gap_eV": {"HSE06": 2.6, "DD-r²SCAN": 3.52, "HISS": 3.55, "r²SCAN": 1.67}, "level_above_valence_band_eV": {"HSE06": 0.73, "DD-r²SCAN": 1.11, "HISS": 1.02, "r²SCAN": 0.41}, "distance_between_the_minima_u½Å": {"HSE06": 1.99, "DD-r²SCAN": 2.03, "HISS": 2.75, "r²SCAN": 1.78}, "longest_move_of_an_atom_Å": {"HSE06": 0.2, "DD-r²SCAN": 0.2, "HISS": 0.15, "r²SCAN": 0.17}, "part_of_each_relaxation_energy_from_ions_beyond_the_cell_eV": 0.22, "states": [{"charge": 1, "net_spin_μB": 1, "structure_in_HSE06": "One Ag lies on a 6-fold site of In, with 6 O at 2.00 to 2.33 Å.", "relaxation_energy_eV": {"HSE06": 0.66, "DD-r²SCAN": 0.7, "HISS": 0.9, "r²SCAN": 0.54}, "phonon_energy_meV": {"HSE06": 33, "DD-r²SCAN": 33, "HISS": 28, "r²SCAN": 31}, "Huang_Rhys_factor": {"HSE06": 17.0, "DD-r²SCAN": 18.0, "HISS": 28.0, "r²SCAN": 13.0}}, {"charge": 0, "net_spin_μB": 0, "structure_in_HSE06": "One Ag lies on a 6-fold site of In, with 6 O at 1.98 to 2.55 Å.", "relaxation_energy_eV": {"HSE06": 0.78, "DD-r²SCAN": 0.82, "HISS": 1.06, "r²SCAN": 0.66}, "phonon_energy_meV": {"HSE06": 33, "DD-r²SCAN": 33, "HISS": 32, "r²SCAN": 33}, "Huang_Rhys_factor": {"HSE06": 20.0, "DD-r²SCAN": 21.0, "HISS": 30.0, "r²SCAN": 17.0}}], "electron_capture": {"reaction": "Ag_In(+1) + e⁻ → Ag_In(0)", "centre": "attractive", "energy_released_eV": {"HSE06": 1.87, "DD-r²SCAN": 2.41, "HISS": 2.52, "r²SCAN": 1.26}, "Marcus's_barrier_eV": {"HSE06": 0.46, "DD-r²SCAN": 0.91, "HISS": 0.61, "r²SCAN": 0.18}, "emitted_light_eV": {"HSE06": 1.09, "DD-r²SCAN": 1.6, "HISS": 1.47, "r²SCAN": 0.59}, "its_width_at_0_K_eV": {"HSE06": 0.46, "DD-r²SCAN": 0.47, "HISS": 0.48, "r²SCAN": 0.43}, "absorbed_light_that_frees_the_carrier_eV": {"HSE06": 2.53, "DD-r²SCAN": 3.11, "HISS": 3.43}, "doubts_on_the_cross_section": "With the coupling at Ag_In(+1) instead, HSE06 gives 1.4e-18 cm². An attractive centre often captures much faster through its hydrogen-like states.", "direct_multiphonon_cross_section_at_300_K_cm²": {"HSE06": 4e-20, "DD-r²SCAN": 3.7e-23, "HISS": 5.9e-22, "r²SCAN": 4.8e-18}, "its_range_among_the_hybrids_in_decades": 3.0, "in_HSE06": {"coupling_eV_per_u½Å": 0.0014, "coupling_taken_at": "Ag_In(0)", "Sommerfeld_factor_at_300_K": 7.3, "coefficient_at_300_K_cm³_per_s": 1e-12, "cross_section_cm²": {"150 K": 1.1e-20, "450 K": 1.4e-19}, "its_activation_energy_near_300_K_eV": 0.07}}, "hole_capture": {"reaction": "Ag_In(0) + h⁺ → Ag_In(+1)", "centre": "neutral", "energy_released_eV": {"HSE06": 0.73, "DD-r²SCAN": 1.11, "HISS": 1.02, "r²SCAN": 0.41}, "barrier_rests_on_an_extended_curve_in": "HSE06 and HISS", "barrier_on_the_curves_eV": {"HSE06": 0.0, "DD-r²SCAN": 0.08, "HISS": 0.01, "r²SCAN": 0.01}, "Marcus's_barrier_eV": {"HSE06": 0.0, "DD-r²SCAN": 0.04, "HISS": 0.0, "r²SCAN": 0.01}, "emitted_light_eV": {"HSE06": 0.07, "DD-r²SCAN": 0.41, "HISS": 0.12}, "absorbed_light_that_frees_the_carrier_eV": {"HSE06": 1.52, "DD-r²SCAN": 1.92, "HISS": 2.08, "r²SCAN": 1.08}, "direct_multiphonon_cross_section_at_300_K_cm²": {"HSE06": 1.3e-15, "DD-r²SCAN": 2.5e-16, "HISS": 2.1e-15, "r²SCAN": 8.5e-16}, "its_range_among_the_hybrids_in_decades": 0.9, "in_HSE06": {"coupling_eV_per_u½Å": 0.0065, "coupling_taken_at": "Ag_In(+1)", "Sommerfeld_factor_at_300_K": 1.0, "coefficient_at_300_K_cm³_per_s": 7e-09, "cross_section_cm²": {"150 K": 2e-15, "450 K": 9.9e-16}, "its_activation_energy_near_300_K_eV": -0.02}}, "agreement_between_methods": {"the_level_lies": {"in the gap's lower half": "HSE06, DD-r²SCAN, HISS and r²SCAN"}, "the_lower_barrier_on_the_curves_is": {"the hole's": "HSE06, DD-r²SCAN, HISS and r²SCAN"}, "the_electron's_capture_is": {"inverted": "HSE06, DD-r²SCAN, HISS and r²SCAN"}, "the_hole's_capture_is": {"inverted": "HSE06, DD-r²SCAN and HISS", "not inverted": "r²SCAN"}, "range_of_λ_among_the_hybrids_as_percent_of_its_mean": 31}, "atoms_in_HSE06": {"orbital_that_takes_the_carrier": "By Löwdin's projections at x = 0.5 and one k-point, which can make like atoms differ, it has 26% on O5 (mostly p), 25% on O6 (mostly p), 18% on Ag1 (mostly d), 7% on O3 (mostly p) and 6% on O4 (mostly p), and 2% on the half of the atoms that is furthest from the defect.", "bonds_and_near_distances_that_change_most_Å_from_+1_to_0": ["O5–Ag1 2.324 → 2.554", "O6–Ag1 2.326 → 2.555", "In4–O5 2.168 → 2.085", "O6–In3 2.167 → 2.084", "In1–O5 2.202 → 2.121", "In2–O6 2.200 → 2.121"], "columns": "atom | place at x = 0, in Å from the defect's middle | move to x = 1, in Å | moments at x = 0 and 1, in μB | Bader charges likewise", "nearest_atoms": ["Ag1 | 0.00 0.00 0.00 | 0.00 0.00 0.10 | 0.23 0.00 | 1.35 1.25", "O1 | -0.94 1.06 1.41 | -0.01 0.01 0.07 | -0.01 0.00 | -1.11 -1.14", "O2 | 0.94 -1.06 1.41 | 0.01 -0.01 0.07 | -0.01 0.00 | -1.11 -1.14", "O3 | -1.27 1.08 -1.23 | 0.00 0.00 0.05 | 0.10 0.00 | -1.12 -1.18", "O4 | 1.27 -1.09 -1.23 | 0.00 0.00 0.05 | 0.10 0.00 | -1.12 -1.18", "O5 | 1.40 1.65 -0.85 | 0.10 0.12 -0.12 | 0.27 0.00 | -1.15 -1.30", "O6 | -1.40 -1.65 -0.86 | -0.10 -0.12 -0.12 | 0.26 0.00 | -1.16 -1.30", "In1 | 2.53 0.38 -2.25 | -0.02 0.01 0.02 | 0.00 0.00 | 1.97 1.97", "In2 | -2.54 -0.38 -2.25 | 0.02 -0.01 0.02 | 0.00 0.00 | 1.97 1.97", "In3 | -0.03 -2.56 -2.27 | -0.01 0.01 0.01 | 0.00 0.00 | 1.98 1.98", "In4 | 0.03 2.55 -2.27 | 0.01 -0.01 0.02 | 0.00 0.00 | 1.98 1.98"]}, "curves_in_HSE06": {"columns": "x | Q in u½Å | the cell's energy in eV above its own minimum, of Ag_In(+1) | of Ag_In(0). Brackets mark a point that the curve leaves out, as one charge's electrons are changing their state there or before it, and a dash one that wasn't obtained.", "points": ["-3.02 | -6.00 | (5.239) | –", "-1.52 | -3.01 | (1.366) | (3.708)", "-1.04 | -2.07 | 0.628 | 2.559", "-0.54 | -1.07 | 0.157 | 1.400", "0.00 | 0.00 | 0.000 | 0.561", "0.25 | 0.50 | 0.030 | 0.309", "0.50 | 0.99 | 0.118 | 0.134", "0.75 | 1.49 | 0.256 | 0.033", "1.00 | 1.99 | 0.440 | 0.000", "1.51 | 3.01 | (0.911) | 0.130", "2.11 | 4.20 | – | 0.581", "2.76 | 5.48 | – | 1.378", "3.47 | 6.90 | – | 2.575"]}, "host_crystal": {"primitive_cell_Å": ["5.0785 5.0785 5.0785", "5.0785 -5.0785 -5.0785", "-5.0785 5.0785 -5.0785"], "supercell_matrix": [[-1, 1, 0], [-1, -1, -2], [-1, -2, -1]], "nearest_image_Å": 14.4, "means_over_directions_in_r²SCAN": {"optical_permittivity": 4.31, "static_permittivity": 10.5, "mean_longitudinal_optical_phonon_meV": 70}, "masses_of_one_band_and_valley_in_HSE06": {"electron": {"density_of_states": 0.22, "harmonic_mean": 0.22}, "hole": {"density_of_states": 5.0, "harmonic_mean": 4.4}}}, "notes_on_the_results": {"notes_with_values_in_HSE06_unless_they_name_another_method": ["This Ag_In(+1) lies 0.07 eV above the lowest that was found at that charge, which lies on site 1 of In's 2 kinds (6 O at a mean 2.18 Å in the crystal). The level between the two charges' lowest states, which needs a change of site, is at 0.80 eV from the valence band's edge."]}, "run_times": ["HSE06 relaxation and search for lower electronic states in our DFT code, 4 runs (160 atoms): 22 to 32 s each on one H100.", "HSE06 in our DFT code: both charges' relaxations, the points of both curves, and the searches for lower electronic states (160 atoms): 239 s on one H100.", "HSE06 relaxation of the perfect supercell, and band edges in the primitive cell, in our DFT code (160 atoms): 18 s on one H200.", "HSE06 electron–phonon couplings with the band edges in our DFT code (160 atoms): 243 s on one H100.", "DD-r²SCAN in our DFT code: both charges' relaxations, the points of both curves, and the searches for lower electronic states (160 atoms): 312 s on one H100.", "DD-r²SCAN relaxation of the perfect supercell, and band edges in the primitive cell, in our DFT code (160 atoms): 17 s on one H100.", "HISS in our DFT code: both charges' relaxations, the points of both curves, and the searches for lower electronic states (160 atoms): 331 s on one H100.", "HISS relaxation of the perfect supercell, and band edges in the primitive cell, in our DFT code (160 atoms): 38 s on one H200.", "r²SCAN in our DFT code: both charges' relaxations, the points of both curves, and the searches for lower electronic states (160 atoms): 1,028 s on 32 vCPUs (AMD EPYC 9755).", "r²SCAN relaxation of the perfect supercell, and band edges in the primitive cell, in our DFT code (160 atoms): 28 s on 32 vCPUs (AMD EPYC)."]}